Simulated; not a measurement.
{"formula": "Ca2Ir3Ga9", "space_group": "C2/c", "property": "electric field gradients and quadrupole couplings", "method": {"name": "r²SCAN", "program": "dft", "known_error": "These runs use's own PAW data, which differ from the ground state's."}, "notes": ["The gradients are for atoms at rest. Vzz is the tensor's principal value of largest size. A coupling is the size of eQVzz/h, for the isotope's tabulated quadrupole moment Q (Stone, IAEA, INDC(NDS)-0833, 2021). A site's number counts its element's sites in the structure's order.", "Spin–orbit coupling is left out, which can move the gradients at and beside Ir. In our tests it moved some heavy elements' by next to nothing, and Bi's in Bi₂Se₃ by over half."], "caution": "Some of these results are doubtful; see the notes after them.", "values": {"sites": {"Ca": {"Vzz_1e21_V_per_m2": -0.35, "asymmetry": 0.96, "isotope": "43Ca", "quadrupole_coupling_size_MHz": 0.349, "highest_NQR_line_MHz": 0.067}, "Ir1": {"Vzz_1e21_V_per_m2": -5.43, "asymmetry": 0.6, "Vzz_axis": "at 53° to its shortest bond (to Ga)", "isotope": "191Ir", "quadrupole_coupling_size_MHz": 107, "highest_NQR_line_MHz": 56.7}, "Ir2": {"Vzz_1e21_V_per_m2": -2.94, "asymmetry": 0.68, "Vzz_axis": "at 78° to its shortest bond (to Ga)", "isotope": "191Ir", "quadrupole_coupling_size_MHz": 58.0, "highest_NQR_line_MHz": 31.1}, "Ga1": {"Vzz_1e21_V_per_m2": 5.4, "asymmetry": 0.94, "isotope": "69Ga", "quadrupole_coupling_size_MHz": 22.3, "highest_NQR_line_MHz": 12.7}, "Ga2": {"Vzz_1e21_V_per_m2": 8.4, "asymmetry": 0.08, "isotope": "69Ga", "quadrupole_coupling_size_MHz": 34.7, "highest_NQR_line_MHz": 17.4}, "Ga3": {"Vzz_1e21_V_per_m2": 11.2, "asymmetry": 0.0, "isotope": "69Ga", "quadrupole_coupling_size_MHz": 46.3, "highest_NQR_line_MHz": 23.2}, "Ga4": {"Vzz_1e21_V_per_m2": -5.54, "asymmetry": 0.96, "isotope": "69Ga", "quadrupole_coupling_size_MHz": 22.9, "highest_NQR_line_MHz": 13.1}, "Ga5": {"Vzz_1e21_V_per_m2": 8.96, "asymmetry": 0.09, "isotope": "69Ga", "quadrupole_coupling_size_MHz": 37.1, "highest_NQR_line_MHz": 18.6}}}, "structure": {"cell": {"a": 12.994, "b": 7.472, "c": 10.598, "beta": 114.04}, "sites": [["Ca", "8f", 0.1676, 0.0832, 0.2496], ["Ir", "4c", 0.25, 0.25, 0], ["Ir", "8f", 0.0861, 0.2419, 0.5003], ["Ga", "4e", 0, 0.3734, 0.25], ["Ga", "8f", 0.059, 0.0871, 0.9263], ["Ga", "8f", 0.1029, 0.4175, 0.064], ["Ga", "8f", 0.1031, 0.3144, 0.7488], ["Ga", "8f", 0.224, 0.4183, 0.4281]], "relaxed_in": "r²SCAN", "starting_structure": "a calculated one from the Alexandria database"}, "ground_state": {"method": "r²SCAN", "program": "dft", "energy_above_hull_meV_per_atom": 0, "magnetic_order": "none"}, "notes_on_the_results": {"notes": ["At Ir1, a coarser mesh of k-points changes the gradient by 9%.", "At Ir2, a coarser mesh of k-points changes the gradient by 7%.", "By Löwdin's projections in the DFT code, Ir1's d orbitals hold 8.13 electrons, and dxy + dx²−y² − (dxz + dyz)/2 − dz² is +0.06, with z along the axis of Vzz; Ir2's d orbitals hold 8.11 electrons, and dxy + dx²−y² − (dxz + dyz)/2 − dz² is +0.02, with z along the axis of Vzz. These counts move charge from anions to cations, so they compare only between sites with like neighbours, and to about 0.03 electron. A positive imbalance makes Vzz more positive, but uneven p orbitals, which aren't counted, often outweigh it.", "The gradient at Ir1 and Ir2 is less sure than the known error says.", "At Ca, Ga1, Ga2, Ga3, Ga4 and Ga5, a coarser mesh of k-points may change the gradient by up to a quarter, or by 0.04 × 10²¹ V/m² where it is small.", "Where the asymmetry is near 1, Vzz's sign and axis say little."]}, "run_times": {"this_property": ["r²SCAN single point with electric field gradients (28 atoms, 240 k-points): 82 s on 16 vCPUs (Intel Xeon).", "r²SCAN single point with electric field gradients on a coarser k-mesh as a check (28 atoms, 144 k-points): 62 s on 4 vCPUs (Intel Xeon).", "r²SCAN single point (28 atoms, 192 k-points): 86 s on 16 vCPUs (Intel Xeon).", "Together these used 49 vCPU-minutes."]}}